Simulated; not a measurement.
{"material": "amorphous Ga₀.₈La₀.₂O₁.₀₉N₀.₂₇ on GaN", "family": "amorphous insulators on GaN and silicon carbide", "design": {"channel": "GaN", "host": "Ga", "guest": "La", "share": 0.2, "nitrogen": 0.2}, "what": "one cell of amorphous Ga₀.₈La₀.₂O₁.₀₉N₀.₂₇", "formula": "Ga40La10N14O54", "method": "Quenched from the melt with the learned potential PET-MAD, which also gave the vibrations, and relaxed with its cell in r²SCAN (our DFT code). The gap with vibrations is from one snapshot, so its difference from the gap at rest is noisy. A gap is at Γ. It passes over one filled level for every 20 anions, and up to as many empty ones that are spread over fewer than ten atoms. The optical permittivity is from r²SCAN in VASP.", "check_against_measurements": {"summary": "Barriers for holes were compared with 18 photoemission values from three groups, mostly of simple oxides on GaN. A change of insulator within one group's values was 0.63 eV off, against 1.03 eV for predicting no change, but among the metal oxides alone it was hardly better than predicting no change. Barriers for electrons failed the same check (1.6 eV off, no better than no change), and oxynitrides, the interface's own dipole and the other properties are unchecked.", "properties": {"barrier for holes": {"bar": "missed, with an error in a change of 0.63 eV, where 0.5 was allowed and predicting no change gives 1.03", "least_change_taken_as_resolved": "0.65 eV"}}, "failed": {"barrier for electrons": "an error in a change of 1.63 eV, against a bar of 0.50 and 1.60 for predicting no change"}}, "known_limit": "Against 12 measured cases on GaN and SiC, ten of this method's conduction edges were within about 0.8 eV, as often high as low. MgO's was about 3 eV too low, and that of an oxide of Al and Ti 1.5 eV too high. So a change in the barrier for electrons between insulators was no better than predicting none.", "caveats": ["By our own rule, a cell is partly crystallised if its cations' strongest Bragg peak is over half a perfect crystal's. Glassy ones have 0.15 to 0.4 of it, and some lie between.", "The hybrid's gaps of these glasses can miss those of real films by about 2 eV either way. Silica's is 9.9 eV against a measured 8.9 (Afanas'ev and Stesmans, 2000), and MgO's barriers on GaN are 2.3 eV for holes and 0.1 for electrons, against a measured 1.2 and 2.8 (Supardan and colleagues, 2019)."], "quench_ps": 14.1, "partly_crystallised": false, "density_g_cm3": 5.364, "optical_permittivity_zz": 3.994, "gap_ev": {"r2scan": 2.739, "hse06": 3.646, "dielectric_dependent_pbe0": 4.375, "dielectric_dependent_pbe0_with_vibrations": 4.376}, "cations": {"Ga": {"anions_around": 4.175, "median_bond_angstrom": 1.885}, "La": {"anions_around": 7.0, "median_bond_angstrom": 2.554}}, "largest_force_left_ev_angstrom": 0.042, "structure_from_learned_potential": {"lattice_angstrom": [[11.757, 0.0, 0.0], [0.0, 11.757, 0.0], [0.0, 0.0, 11.757]], "sites_fractional": [["Ga", 0.8527, 0.1585, 0.9823], ["O", 0.5928, 0.2795, 0.1226], ["Ga", 0.2753, 0.7674, 0.3276], ["O", 0.4803, 0.3527, 0.3628], ["O", 0.2906, 0.9638, 0.6464], ["O", 0.9877, 0.971, 0.496], ["O", 0.7189, 0.5026, 0.0646], ["Ga", 0.2618, 0.6827, 0.9689], ["O", 0.6355, 0.7272, 0.0723], ["Ga", 0.7068, 0.8111, 0.3083], ["N", 0.8566, 0.7412, 0.8852], ["La", 0.0583, 0.2216, 0.2395], ["N", 0.7954, 0.4485, 0.4568], ["N", 0.8059, 0.3132, 0.965], ["Ga", 0.5751, 0.884, 0.7128], ["O", 0.7698, 0.0875, 0.529], ["O", 0.2016, 0.3895, 0.7904], ["O", 0.8318, 0.0609, 0.8633], ["O", 0.1841, 0.5865, 0.6717], ["O", 0.8729, 0.1068, 0.294], ["O", 0.0475, 0.416, 0.5894], ["O", 0.9872, 0.1141, 0.0613], ["O", 0.3852, 0.166, 0.9856], ["O", 0.5835, 0.3661, 0.6038], ["O", 0.1657, 0.0524, 0.2905], ["Ga", 0.1066, 0.0755, 0.9618], ["Ga", 0.255, 0.8358, 0.55], ["O", 0.16, 0.7501, 0.442], ["Ga", 0.6944, 0.946, 0.5219], ["Ga", 0.345, 0.308, 0.4268], ["Ga", 0.0882, 0.4844, 0.7358], ["La", 0.7375, 0.8871, 0.9579], ["Ga", 0.8234, 0.627, 0.7827], ["O", 0.3432, 0.5795, 0.8604], ["La", 0.1886, 0.5484, 0.4704], ["O", 0.7216, 0.5075, 0.8331], ["Ga", 0.8319, 0.3347, 0.3487], ["Ga", 0.3084, 0.1131, 0.6137], ["O", 0.7429, 0.9068, 0.1928], ["O", 0.5674, 0.5367, 0.2276], ["O", 0.5394, 0.5734, 0.7114], ["Ga", 0.6938, 0.6126, 0.1662], ["Ga", 0.7805, 0.6081, 0.4748], ["O", 0.2135, 0.012, 0.0634], ["Ga", 0.5073, 0.628, 0.3458], ["O", 0.2194, 0.5608, 0.0749], ["N", 0.346, 0.6218, 0.3258], ["N", 0.3088, 0.8053, 0.8514], ["Ga", 0.0908, 0.5024, 0.1496], ["O", 0.7815, 0.8427, 0.4419], ["Ga", 0.5272, 0.6701, 0.5867], ["N", 0.5452, 0.7826, 0.2967], ["O", 0.7608, 0.6082, 0.6393], ["Ga", 0.8686, 0.0044, 0.1775], ["Ga", 0.6258, 0.3109, 0.9706], ["Ga", 0.8898, 0.3725, 0.565], ["Ga", 0.3425, 0.5721, 0.175], ["Ga", 0.1968, 0.2325, 0.7707], ["Ga", 0.0979, 0.2799, 0.513], ["N", 0.5998, 0.5819, 0.4669], ["O", 0.1402, 0.8119, 0.6643], ["Ga", 0.4558, 0.1427, 0.8462], ["Ga", 0.9793, 0.6443, 0.9384], ["Ga", 0.9046, 0.0929, 0.4507], ["O", 0.4089, 0.09, 0.2329], ["O", 0.9596, 0.5438, 0.0699], ["O", 0.1322, 0.3541, 0.1224], ["O", 0.0824, 0.5599, 0.2925], ["N", 0.5578, 0.8284, 0.5658], ["O", 0.1889, 0.3119, 0.3861], ["O", 0.4015, 0.6849, 0.0727], ["N", 0.8065, 0.3425, 0.6942], ["O", 0.761, 0.0817, 0.0839], ["N", 0.477, 0.9285, 0.0481], ["O", 0.5896, 0.0007, 0.4093], ["O", 0.9274, 0.6747, 0.4855], ["O", 0.1147, 0.7124, 0.9309], ["La", 0.6311, 0.1164, 0.2482], ["Ga", 0.8517, 0.3994, 0.8349], ["N", 0.334, 0.8961, 0.4107], ["La", 0.7356, 0.1474, 0.7188], ["Ga", 0.85, 0.4228, 0.0802], ["Ga", 0.492, 0.8782, 0.4246], ["O", 0.3828, 0.4216, 0.1514], ["O", 0.5066, 0.4019, 0.9164], ["La", 0.9902, 0.7331, 0.3083], ["La", 0.2853, 0.355, 0.9931], ["O", 0.3584, 0.7046, 0.597], ["O", 0.0994, 0.0013, 0.8289], ["O", 0.6829, 0.2863, 0.3473], ["O", 0.9849, 0.9014, 0.1754], ["O", 0.1868, 0.7958, 0.2046], ["O", 0.4923, 0.9937, 0.799], ["O", 0.6028, 0.1954, 0.8638], ["O", 0.348, 0.1506, 0.4651], ["O", 0.7218, 0.9364, 0.6877], ["Ga", 0.5049, 0.7994, 0.1374], ["Ga", 0.3121, 0.0449, 0.3484], ["O", 0.1461, 0.2174, 0.9151], ["N", 0.3563, 0.204, 0.737], ["La", 0.5543, 0.5951, 0.922], ["N", 0.9491, 0.2522, 0.4535], ["Ga", 0.4426, 0.8766, 0.9012], ["O", 0.9004, 0.3539, 0.211], ["Ga", 0.5213, 0.3843, 0.2115], ["Ga", 0.1368, 0.9398, 0.1813], ["Ga", 0.2022, 0.903, 0.7785], ["Ga", 0.2912, 0.6783, 0.741], ["N", 0.9584, 0.5218, 0.8195], ["O", 0.7834, 0.6697, 0.2805], ["O", 0.5767, 0.796, 0.8465], ["O", 0.3241, 0.4128, 0.5386], ["Ga", 0.621, 0.4045, 0.4529], ["La", 0.4045, 0.4163, 0.712], ["O", 0.1566, 0.1864, 0.6229], ["Ga", 0.374, 0.0462, 0.0855], ["Ga", 0.6789, 0.4684, 0.6805], ["La", 0.9468, 0.8343, 0.6095]]}, "structure_after_r2scan": {"lattice_angstrom": [[11.515, 0.12, -0.012], [0.12, 11.824, 0.0], [-0.012, 0.0, 11.912]], "sites_fractional": [["Ga", 0.8524, 0.1542, 0.9852], ["O", 0.5909, 0.2792, 0.1214], ["Ga", 0.272, 0.7682, 0.3326], ["O", 0.475, 0.3578, 0.3601], ["O", 0.2995, 0.9667, 0.6412], ["O", 0.985, 0.9771, 0.5098], ["O", 0.712, 0.4971, 0.0617], ["Ga", 0.2585, 0.6874, 0.9694], ["O", 0.6322, 0.7212, 0.071], ["Ga", 0.7068, 0.8095, 0.3013], ["N", 0.8497, 0.7326, 0.8891], ["La", 0.0583, 0.2218, 0.2409], ["N", 0.7918, 0.4453, 0.4604], ["N", 0.8072, 0.3089, 0.9656], ["Ga", 0.5895, 0.8785, 0.7091], ["O", 0.7602, 0.0949, 0.527], ["O", 0.2022, 0.3811, 0.7836], ["O", 0.8349, 0.053, 0.8699], ["O", 0.1756, 0.5883, 0.6715], ["O", 0.8679, 0.1031, 0.2983], ["O", 0.0437, 0.4148, 0.5885], ["O", 0.9918, 0.1141, 0.0632], ["O", 0.386, 0.1628, 0.982], ["O", 0.5793, 0.3684, 0.6005], ["O", 0.1669, 0.0522, 0.2869], ["Ga", 0.1178, 0.0894, 0.9678], ["Ga", 0.2557, 0.8398, 0.5502], ["O", 0.1536, 0.7546, 0.447], ["Ga", 0.6985, 0.9489, 0.5134], ["Ga", 0.3426, 0.3089, 0.4257], ["Ga", 0.0871, 0.4786, 0.7333], ["La", 0.7358, 0.8807, 0.968], ["Ga", 0.8205, 0.6204, 0.7862], ["O", 0.3327, 0.583, 0.8605], ["La", 0.1817, 0.5504, 0.4718], ["O", 0.7176, 0.5005, 0.8333], ["Ga", 0.8319, 0.3369, 0.3503], ["Ga", 0.3119, 0.1168, 0.6101], ["O", 0.7418, 0.9019, 0.1847], ["O", 0.5783, 0.5334, 0.2386], ["O", 0.5338, 0.5715, 0.7116], ["Ga", 0.6953, 0.6085, 0.1629], ["Ga", 0.7771, 0.6025, 0.4822], ["O", 0.2184, 0.0084, 0.0623], ["Ga", 0.5075, 0.6291, 0.3458], ["O", 0.2128, 0.5635, 0.0762], ["N", 0.3432, 0.6225, 0.3269], ["N", 0.3087, 0.8099, 0.8514], ["Ga", 0.0881, 0.5006, 0.1545], ["O", 0.79, 0.8537, 0.4252], ["Ga", 0.5224, 0.6699, 0.5892], ["N", 0.5434, 0.7815, 0.2942], ["O", 0.7611, 0.5998, 0.6434], ["Ga", 0.8653, 0.0034, 0.1816], ["Ga", 0.6249, 0.3105, 0.9711], ["Ga", 0.8855, 0.3661, 0.5673], ["Ga", 0.3364, 0.5773, 0.1763], ["Ga", 0.1955, 0.2183, 0.7771], ["Ga", 0.0978, 0.2795, 0.5137], ["N", 0.5977, 0.5846, 0.4699], ["O", 0.145, 0.8187, 0.6728], ["Ga", 0.4607, 0.1404, 0.8449], ["Ga", 0.9782, 0.6378, 0.9406], ["Ga", 0.901, 0.0953, 0.4533], ["O", 0.4132, 0.0828, 0.2302], ["O", 0.9568, 0.5374, 0.0688], ["O", 0.1386, 0.3543, 0.1325], ["O", 0.0784, 0.5635, 0.2934], ["N", 0.5638, 0.8254, 0.5638], ["O", 0.1846, 0.3129, 0.386], ["O", 0.3959, 0.6878, 0.0739], ["N", 0.8067, 0.3345, 0.6977], ["O", 0.76, 0.085, 0.0894], ["N", 0.484, 0.9248, 0.0421], ["O", 0.586, 0.9989, 0.4062], ["O", 0.9214, 0.6723, 0.4853], ["O", 0.1076, 0.7188, 0.9377], ["La", 0.6306, 0.1227, 0.2524], ["Ga", 0.8525, 0.3934, 0.8363], ["N", 0.3326, 0.8957, 0.4115], ["La", 0.7409, 0.1386, 0.7226], ["Ga", 0.848, 0.4175, 0.0785], ["Ga", 0.4938, 0.8745, 0.4247], ["O", 0.3906, 0.4332, 0.1442], ["O", 0.5009, 0.3998, 0.9138], ["La", 0.9849, 0.7373, 0.3077], ["La", 0.2856, 0.3642, 0.991], ["O", 0.3542, 0.708, 0.5999], ["O", 0.139, 0.0438, 0.8216], ["O", 0.6799, 0.2925, 0.3428], ["O", 0.985, 0.9022, 0.176], ["O", 0.1877, 0.7971, 0.2075], ["O", 0.5085, 0.9918, 0.798], ["O", 0.6081, 0.1961, 0.8638], ["O", 0.349, 0.1513, 0.4613], ["O", 0.7386, 0.9281, 0.6741], ["Ga", 0.5019, 0.7982, 0.1357], ["Ga", 0.3154, 0.0434, 0.3473], ["O", 0.1437, 0.2337, 0.9239], ["N", 0.3595, 0.2002, 0.7363], ["La", 0.5493, 0.5925, 0.92], ["N", 0.9468, 0.2515, 0.4534], ["Ga", 0.4488, 0.8755, 0.8957], ["O", 0.8984, 0.3567, 0.2127], ["Ga", 0.5257, 0.3875, 0.2125], ["Ga", 0.1385, 0.9405, 0.179], ["Ga", 0.2149, 0.9185, 0.7732], ["Ga", 0.2775, 0.6859, 0.7412], ["N", 0.9586, 0.5167, 0.8224], ["O", 0.7875, 0.6701, 0.2707], ["O", 0.5828, 0.7905, 0.8406], ["O", 0.3192, 0.4123, 0.5374], ["Ga", 0.6171, 0.4081, 0.4524], ["La", 0.3984, 0.4145, 0.7107], ["O", 0.1572, 0.1864, 0.6223], ["Ga", 0.3813, 0.0444, 0.0818], ["Ga", 0.6762, 0.4633, 0.682], ["La", 0.9457, 0.8292, 0.6058]]}, "run_times": ["r²SCAN and HSE06 on the channel's crystal in our DFT code (4 atoms): 11 s on 16 vCPUs (Intel Xeon).", "melt, quench and vibrations of the glass with PET-MAD, 6 runs (118 atoms): 1,920 to 2,271 s each on 4 vCPUs (AMD EPYC).", "r²SCAN relaxation of the glass in our DFT code, 6 runs (118 atoms): 245 to 579 s each on 16 vCPUs (AMD EPYC, Intel Xeon).", "levels of the glass in our DFT code, once with HSE06 and twice with dielectric-dependent PBE0, 6 runs (118 atoms): 449 to 934 s each on 16 vCPUs (AMD EPYC, Intel Xeon).", "melt and quench of the insulator on the channel with PET-MAD, 10 runs (306 atoms): 1,355 to 2,861 s each on 16 vCPUs (AMD EPYC).", "r²SCAN relaxation of the stack in our DFT code, 10 runs (396 atoms): 473 to 1,225 s each on 16 vCPUs (AMD EPYC, Intel Xeon)."]}